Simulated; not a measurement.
{"formula": "Ra3IrO6", "space_group": "C2/m", "property": "refractive index and optical absorption", "method": {"name": "r²SCAN by independent particles, moved to HSE06's gap, without excitons, local fields, phonons or spin–orbit coupling", "program": "dft", "known_error": "We have no test on magnets, and in our tests on 54 other crystals with direct gaps over 1.2 eV, it missed the refractive index measured below the gap by 3% on average."}, "notes": ["Spin–orbit coupling, which is left out, may change the gap and this spectrum.", "The onsets share the error of HSE06's gap. In our one test on a magnet of a 4d or 5d metal HSE06's gap was about 2 eV wider than the measured one, and in 44 magnetic insulators of 3d metals it missed by 0.7 eV on average.", "The remaining notes are on the crystal's structure and ground state.", "Nearly all the compounds of Ra from which the hull is built are copies of like elements' compounds, so a missing competing phase is likelier than usual.", "With spin–orbit coupling a gap in r²SCAN is usually too narrow, so it needn't be nearer the real one than the gap without.", "The magnetic orders were compared without spin–orbit coupling, which is strong on Ir, and can change which is lowest.", "r²SCAN can choose the wrong magnetic order, or give one to a crystal that really has none."], "caution": "Some of these results are doubtful; see the notes after them.", "structure": {"cell": {"a": 10.723, "b": 6.188, "c": 6.48, "beta": 123.48}, "sites": [["Ra", "2a", 0, 0, 0], ["Ra", "4i", 0.2408, 0, 0.7281], ["Ir", "2d", 0, 0.5, 0.5], ["O", "4i", 0.2947, 0, 0.2165], ["O", "8j", 0.0492, 0.2787, 0.3439]], "relaxed_in": "r²SCAN", "starting_structure": "a guess, made by putting other elements into another crystal's structure, with its cell estimated from like compounds, by learned potentials and a fit to DFT's volumes"}, "values": {"refractive_index_at_long_wavelengths": 2.28, "electronic_permittivity": 5.21, "refractive_index_at_589_nm": 2.6, "refractive_index_at_589_nm_by_polarisation": {"along b": 2.53, "at 4° from c": 2.55, "nearly perpendicular to the bc plane": 2.73}, "birefringence_at_long_wavelengths": 0.068, "birefringence_at_589_nm": 0.192, "abbe_number": null, "onset_of_direct_absorption_at_1_per_μm_eV": 2.29, "onset_above_band_gap_eV": 0.34, "onset_of_direct_absorption_at_10_per_μm_eV": 2.4, "direct_absorption_at_589_nm_per_μm": 0.45, "efficiency_of_an_ideal_solar_cell_0.5_μm_thick_by_direct_absorption_percent": 16.0}, "ground_state": {"method": "r²SCAN", "program": "dft", "energy_above_hull_meV_per_atom": 0, "magnetic_order": "antiferromagnetic"}, "notes_on_the_results": {"notes": ["Every transition is moved up by 1.16 eV, which makes the least direct gap 2.04 eV, as in HSE06. The band gap in HSE06 is 1.94 eV, and without phonons nothing is absorbed between the two.", "The transition across r²SCAN's least direct gap is weak: its Kane energy 2|p|²/m is 0.01 eV, as a mean over polarisations. No transition at that point up to 3.0 eV higher has a mean Kane energy of 1 eV.", "The polarisations' onsets lie close together: their spread, from where one reaches 1 per μm to where all do, is 0.05 eV.", "Up to 9 eV, the mean ε₂, smoothed by 0.1 eV, has 5 peaks, of which the lowest in energy and the most prominent are 4.1 at 2.5 eV, 8.3 at 3.8 eV, 5.3 at 6.8 eV and 6.5 at 8.4 eV.", "Light of 589 nm lies above the direct gap, so the index there is the real part of a complex one, which we haven't tested and which can change fast with the wavelength. The mean index rises by 0.1194 from 656 to 486 nm, for an Abbe number of 13.4, which doesn't count, since the crystal absorbs at or near those wavelengths.", "Sunlight (AM1.5G) offers 15.9 mA/cm² above the band gap of 1.94 eV, of which a film 500 nm thick on a mirror, with no reflection at its front, absorbs 10.6 by direct transitions. With only the radiative loss of a perfect absorber with that gap, a film's efficiency would be 16.0%. That is as uncertain as the absorption near the edge.", "The shift exceeds the gap that it corrects, so the strength of the absorption near the edge is uncertain. Where that absorption is strong, the index is uncertain too, even at long wavelengths. In a magnet one shift for all transitions is crude, and those within an ion's own shell, which colour many such crystals, are missing. If p, d or f levels of Ir form a band edge, spin–orbit coupling mixes them, which can brighten a weak or forbidden transition, though not one that parity forbids.", "The remaining notes are on the crystal's structure and ground state.", "Without a U, the gap in r²SCAN of a compound with moments on an open d shell can be several times too narrow."]}, "run_times": {"this_property": ["HSE06 single point with band energies (20 atoms, 12 k-points, bands at 9 k-points, spin-polarised): 51 s on 32 vCPUs (Intel Xeon).", "r²SCAN single point with independent-particle optics, 2 runs (20 atoms, 120 k-points, spin-polarised): 72 s (1 k-point for the optics, 68 empty bands) and 22 min (112 empty bands, k·p interpolation between the k-points) on 16 vCPUs (Intel Xeon).", "Together these used 6.8 vCPU-hours."]}}